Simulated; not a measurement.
{"formula": "Ba3Ru2IrO9", "space_group": "R-3m", "property": "surface energy and work function", "of": {"face": "(0 0 0 1)", "terminations": ["3 O, with Ba at 0.16 Å beneath it as cut", "Ru, with BaO3 at 1.08 Å beneath it as cut"]}, "method": {"name": "r²SCAN on a slab", "program": "dft", "known_error": "In our r²SCAN tests on four faces of Fe and Ni, work functions were 0.25 to 1.0 eV too low, and Fe's mean surface energy matched measurement; other magnets' are untested."}, "notes": ["The slab was started in the crystal's magnetic order, and no other was tried at the face.", "The surface stress is rough: in our test on one face of a metal, it went from 0.8 to 1.9 N/m with the mesh and the thickness.", "The moments are sizes, for each element's outermost atoms, however deep those lie. Each is within a sphere whose radius is about 0.4 of its atom's shortest bond, so a change in that bond at the face changes the value by that alone.", "The cut breaks 20.8 Ba–O (2.93 to 3.00 Å), 10.4 Ru–O (2.00 Å) and 3.5 Ru–Ir (2.55 Å) bonds per nm², for the two new faces together.", "The slab's two sides differ, so its energy and stress are their means, and any pair of numbers is in the order of the terminations.", "The slab is bare and stoichiometric. A learned potential (PET-OMat) chose its cut and starting positions, from which r²SCAN relaxed it, with its middle held. A reconstruction may have been missed, and no other thickness was tried.", "The values leave out spin–orbit coupling.", "The remaining notes are on the crystal's structure and ground state.", "Without a U, r²SCAN can turn an insulating oxide or halide with moments into a metal.", "The magnetic orders were compared without spin–orbit coupling, which is strong on Ru, and can change which is lowest.", "r²SCAN can give a metal moments that are too large, or that the real one lacks, and can choose the wrong order."], "caution": "The crystal's structure or ground state is in some doubt; see the notes after the results.", "values": {"mean_surface_energy_J_per_m2": 1.28, "work_function_eV": [3.75, 4.14], "mean_tensile_surface_stress_averaged_over_directions_N_per_m": -1.5, "outer_atoms_move_out_from_slab_middle_A": [{"O": -0.22}, {"Ru": -0.61}], "moment_within_spheres_of_topmost_atoms_μB": [{"Ru": 1.09}, {"Ru": 0.73}], "their_moment_within_spheres_in_the_crystal_μB": [{"Ru": 1.08}, {"Ru": 1.08}]}, "structure": {"cell": {"a": 5.766, "c": 21.775}, "sites": [["Ba", "3a", 0, 0, 0], ["Ba", "6c", 0, 0, 0.2185], ["Ru", "6c", 0, 0, 0.383], ["Ir", "3b", 0, 0, 0.5], ["O", "9e", 0.5, 0, 0], ["O", "18h", 0.1564, 0.8436, 0.5593]], "relaxed_in": "r²SCAN", "starting_structure": "a calculated one, made by putting other elements into a structure from the Materials Project or the Crystallography Open Database and relaxing it with the learned potential PET-OMat", "slab": {"atoms": 30, "thickness_A": 14.5, "surface_cell": {"a": 5.77, "b": 5.77, "gamma": 120.0}}}, "ground_state": {"method": "r²SCAN", "program": "dft", "energy_above_hull_meV_per_atom": 0, "magnetic_order": "antiferromagnetic"}, "notes_on_the_results": {"notes": ["The remaining notes are on the crystal's structure and ground state.", "The Ru ions lie on a symmetry axis and, by a rough count from the net moment, may have their d level partly filled, and no run started from a Jahn–Teller distortion that alternates from ion to ion. So r²SCAN could have missed a gap that needs such a distortion, or an order of the orbitals or charges."]}, "run_times": {"this_property": ["The learned potential PET-OMat, first guess at the structure, which DFT may not use (30 atoms): 19 s on 4 vCPUs (AMD EPYC).", "The learned potential PET-OMat, screening and relaxations of candidate slabs, 4 runs: from 2.0 min (at most 96 atoms, 1 face) to 11 min (at most 157 atoms, 6 faces) on 16 vCPUs (AMD EPYC), summing to 20 min.", "r²SCAN relaxation in a fixed cell, 4 runs (spin-polarised, cell with vacuum): from 49 s (30 atoms, 49 k-points, 7 steps) to 7.3 min (90 atoms, 21 k-points, 8 steps) on 16 vCPUs (AMD EPYC), summing to 20 min.", "r²SCAN single point, 2 runs (spin-polarised): 10 s (30 atoms, 560 k-points) and 13 s (90 atoms, 40 k-points, cell with vacuum) on one H100 GPU.", "r²SCAN single point, 5 runs (spin-polarised): from 55 s (30 atoms, 100 k-points, cell with vacuum) to 11 min (90 atoms, 40 k-points, cell with vacuum) on 16 vCPUs (AMD EPYC), summing to 25 min.", "Together these used 18 vCPU-hours and 22 s of an H100.", "These runs were for 4 cuts of its faces together."]}}